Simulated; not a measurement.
{"formula": "GaV2O5", "space_group": "C2/c", "property": "band gap and magnetic moments under pressure", "method": {"name": "r²SCAN+U (U = 1 eV on V), from cells of slightly less and more volume with the shape and atoms relaxed, at 0 K", "program": "dft", "known_error": "In our tests of r²SCAN on nine mostly stiff crystals without moments, the gap's dE/d ln V was on average 1.0 eV from the measured one and its dE/dP 7 meV per GPa, though a soft crystal's error per GPa can be many times that, and those tests say nothing of a magnet's slopes."}, "notes": ["The remaining notes are on the crystal's structure and ground state.", "In our tests on oxides, the gap in r²SCAN with a U missed measured ones by 0.5 eV on average, and was about as often too wide as too narrow.", "r²SCAN+U can choose the wrong magnetic order, or give one to a crystal that really has none."], "caution": "Some of these results are doubtful; see the notes after them.", "values": {"gap_slope_with_pressure_meV_per_GPa": null, "gap_slope_with_log_volume_eV": null, "least_direct_gap_slope_with_log_volume_eV": -2.19, "log_moment_slope_with_log_volume": 0.26, "hydrostatic_bulk_modulus_GPa": 150}, "structure": {"cell": {"a": 7.597, "b": 7.853, "c": 7.428, "beta": 121.1}, "sites": [["Ga", "4e", 0, 0.3705, 0.25], ["V", "4a", 0, 0, 0], ["V", "4c", 0.25, 0.25, 0], ["O", "4e", 0, 0.8911, 0.25], ["O", "8f", 0.0363, 0.2452, 0.0691], ["O", "8f", 0.2189, 0.488, 0.8883]], "relaxed_in": "r²SCAN+U (U = 1 eV on V)", "starting_structure": "a calculated one from the Alexandria database"}, "ground_state": {"method": "r²SCAN+U", "program": "dft", "energy_above_hull_meV_per_atom": 112, "band_gap_eV": 0.76, "magnetic_order": "antiferromagnetic"}, "notes_on_the_results": {"notes": ["With 2% less and more volume (steps of 0.02 in ln V), and the shape and atoms relaxed, in the same magnetic order, the pressure changes by +3.03 and −2.96 GPa, which is a bulk modulus of 150 GPa. Each 1% of volume changes a by 0.19%, b by 0.27% and c by 0.42%, and the angles too.", "The r²SCAN+U gap changes by +70 meV when squeezed and by −59 meV when stretched. Those make no single slope. The squeezed side alone gives a dE/d ln V of −3.49 eV and the stretched side −2.96, and neither counts as a result.", "The least direct gap changes by +46 meV when squeezed and by −42 meV when stretched, so its dE/d ln V is −2.19 eV and its dE/dP is 14.6 meV per GPa.", "The integral of the spin density's size, which is 0.41 μB per atom, changes by −0.51% when squeezed and by +0.54% when stretched, so d ln m/d ln V is 0.26.", "The remaining notes are on the crystal's structure and ground state.", "Another structure of this formula, one from the Materials Project in space group P-1, lies 111 meV per atom below the crystal."]}, "run_times": {"this_property": ["r²SCAN+U relaxation in a fixed cell, 9 runs (16 atoms, 200 k-points, spin-polarised): from 28 s (2 steps) to 1.8 min (7 steps) on 16 vCPUs (AMD EPYC), summing to 10 min.", "r²SCAN+U single point with band energies, 3 runs (16 atoms, 200 k-points, bands at 102 k-points, spin-polarised): 31 to 34 s each on 16 vCPUs (AMD EPYC), summing to 99 s.", "Together these used 3.1 vCPU-hours."]}}